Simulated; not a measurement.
{"formula": "Ru2RhPt6", "space_group": "C2/m", "property": "orbital make-up of the electronic states", "method": {"name": "r²SCAN, with Löwdin's projections of the states", "program": "our DFT code", "known_error": "In our tests on 61 crystals, our DFT code and VASP agreed within 0.05 eV on a centre and 1 point on a share nine times in ten, but another choice of orbitals often changes a share by 10 to 60% of itself, and typically moves a centre by 0.1 eV, or by 0.3 for an early metal's d and 0.7 for a metal's p."}, "notes": ["Our DFT code projects the states on free atoms' orbitals, made orthogonal by Löwdin's method, and our own script averages over energy, so counts and shares are approximate.", "A shell's centre is the mean energy of the middle 80% of its filled states, over all its element's atoms, and its marks are the means around their 10% and 90% points. Its count includes its share of the bonds, so a formally empty shell has one too.", "Energies are from the Fermi level, and states are counted down to −12 eV. A shell may have gaps between its marks, so its centre is a mean and needn't be a level. Weight in a distant band can pull a mark far out, and the centre too.", "Densities of states are of both spins, and are converged to about 5%, except beside narrow peaks and in dips. Those at the Fermi level are averaged over about 0.1 eV, so beside a steep edge they take in its tail.", "The rest of the states lies in shells that aren't named, such as most elements' outer s, or in no orbital, as between the atoms. Most metals' empty p shells aren't projected on, so their neighbours' counts and shares take in part of that weight.", "These states are calculated without spin–orbit coupling, which would split Pt 5d."], "structure": {"cell": {"a": 14.26, "b": 2.755, "c": 8.242, "beta": 124.99}, "sites": [["Ru", "4i", 0.3277, 0, 0.6572], ["Rh", "2a", 0, 0, 0], ["Pt", "4i", 0.0039, 0, 0.3297], ["Pt", "4i", 0.3314, 0, 0.3355], ["Pt", "4i", 0.3354, 0, 0.9961]], "relaxed_in": "r²SCAN", "starting_structure": "a calculated one from the Alexandria database"}, "values": {"filled_shells": {"Ru 4d": {"electrons_per_atom": 7.1, "centre_eV": -3.12, "lower_mark_eV": -6.0, "upper_mark_eV": -0.6}, "Rh 4d": {"electrons_per_atom": 8.2, "centre_eV": -2.83, "lower_mark_eV": -5.6, "upper_mark_eV": -0.6}, "Pt 5d": {"electrons_per_atom": 8.9, "centre_eV": -3.8, "lower_mark_eV": -6.4, "upper_mark_eV": -1.0}}, "states_at_the_fermi_level_per_eV_per_atom": 1.33, "mean_states_per_eV_per_atom_in_ranges_from_the_fermi_level": {"−1.5 to 0 eV": 1.1, "−0.3 to 0 eV": 1.24, "0 to 0.3 eV": 1.39, "0 to 1.5 eV": 0.86}, "shares_at_the_fermi_level_percent": {"Pt 5d": 58, "Ru 4d": 25, "Rh 4d": 13, "the rest": 5}, "states_at_the_fermi_level_per_eV_per_atom_of_its_element": {"Ru 4d": 1.49, "Rh 4d": 1.53, "Pt 5d": 1.16}}, "ground_state": {"method": "r²SCAN", "program": "our DFT code", "energy_above_hull_meV_per_atom": 39, "magnetic_order": "none"}, "notes_on_the_results": {"notes": ["Within 1.5 eV of the Fermi level the density of states, per eV and atom and averaged over about 0.1 eV, is highest (1.43) at +0.25 eV. Within 1.5 eV of the Fermi level it is lowest (0.29) at the upper end of that range."]}, "run_times": {"this_property": ["Our DFT code, r²SCAN single point with density of states (9 atoms, 14×14×14 k-mesh, 25×25×25 k-mesh for the density of states): 3.8 min on 16 vCPUs (AMD EPYC)."]}}